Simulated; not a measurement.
{"formula": "BaAg2O2", "space_group": "I4_1/amd", "property": "point defect", "of": {"defect": "interstitial H"}, "method": {"name": "HSE06 supercell at one k-point, with the atoms held where r²SCAN left them after a search in PBEsol, and corrected for its size", "program": "VASP 6.6.1, with our DFT code for the band gap and the permittivities, and pydefect 0.10.1 for the correction"}, "notes": ["Charges from +1 to −1 were calculated, in a supercell of 50 atoms whose images lie 10.7 Å apart. There, at one mean-value k-point, away from Γ, VASP relaxed eleven defect structures with PBEsol, and then, with r²SCAN, the best at each charge that the defect held. A relaxation stops, often at its first step in the second functional, once it is predicted to gain under 4 meV more in the first or 8 meV in the second, and that gain is counted. One that runs out of steps may have up to 50 meV left. The size correction (after Kumagai and Oba) uses a static permittivity of 10.4 to 19.9 by axis.", "Only its likeliest places were calculated, so a lower one may have been missed. Only the nearest neighbours are listed, so longer bonds may be left out.", "The remaining notes are on the crystal's structure and ground state.", "r²SCAN puts Cu's and Ag's filled d levels too high, so such a compound's gap is typically 0.8 to 1.5 eV too narrow, and can close."], "caution": "Some of these results are doubtful; see the notes after them.", "values": {"host_band_gap_eV": 3.06, "stable_charges": null, "transition_levels": [{"charges": "+1/-1", "above_valence_band_eV": null, "below_conduction_band_eV": null}]}, "structure": {"origin_choice": 2, "cell": {"a": 5.856, "c": 10.813}, "sites": [["Ag", "8c", 0, 0, 0], ["Ba", "4b", 0, 0.25, 0.375], ["O", "8e", 0, 0.25, 0.1363]], "relaxed_in": "r²SCAN", "starting_structure": "a calculated one from the Materials Project"}, "ground_state": {"method": "r²SCAN", "program": "our DFT code", "energy_above_hull_meV_per_atom": 17, "magnetic_order": "none"}, "notes_on_the_results": {"notes": ["VASP then ran HSE06 on three of the defect's structures and on the perfect cell, with the atoms held. Those are the states that were stable in r²SCAN or might become so, and the hybrid hasn't tested any other charge. The valence-band top is the perfect cell's highest level, moved by r²SCAN's step from its k-point to the true top, and the gap of 3.1 eV is HSE06's by our DFT code.", "As the Fermi level rises through the gap, the defect's charge seems to go from +1 to −1. (+1/−1) isn't settled: at a charge of 0, the search for a trapped electron found only one that has at most a quarter of its orbital on any one atom, and whose depth this method can't give. Such a carrier can still be a small polaron that one atom shares with its neighbours. By r²SCAN or r²SCAN+rVV10, with the self-interaction taken out, most that we examined had over two thirds of their orbital on seven atoms. Whatever that state's energy, the charges +1 and −1 cross 2.26 eV above the valence-band top and 0.80 eV below the conduction-band bottom, so the donor level is at least that deep. The charge of −1 may not be stable at all, since the state at a charge of 0 may lie lower.", "Counting from the valence-band top, the study from r²SCAN's energies, in the same gap, has (+1/−1) unsettled at 2.27 eV.", "At a charge of +1, it has 1 O at 0.98 Å, and one Ag atom has moved 1.1 Å away from it. At a charge of −1, it has 1 O at 1.00 Å, and 2 Ag atoms have moved 0.7 to 0.8 Å off their sites.", "In r²SCAN the lowest state at a charge of −1 came from the proton's own structure, and lies 0.56 eV below the best from the other starting structures. From +1 to that state the H stays bonded to O, and one Ag–O bond lengthens from 2.11 to 2.95 Å.", "HSE06 often makes so wide a gap too narrow, by a few tenths of an eV or, in the widest, by over 2 eV, so levels may lie further from one edge or both than is given, and one just inside the true gap may be missed."], "on_the_method": {"known_error": "This sort of defect wasn't checked systematically, but donors' levels deeper than 0.1 eV were 0.3 eV from measured ones on average, and anion vacancies' 0.5 eV."}}, "run_times": {"this_property": ["Our DFT code, r²SCAN single point (10 atoms, 75 k-points): 5 s on 4 vCPUs (Intel Xeon Platinum 8488C).", "Our DFT code, HSE06 single point (10 atoms, 75 k-points): 20 s on 16 vCPUs (AMD EPYC).", "Our DFT code, r²SCAN single point with band energies (10 atoms, 5×5×5 k-mesh, bands at 4 k-points): 8 s on 4 vCPUs (AMD EPYC).", "Our DFT code, r²SCAN DFPT Γ-point phonons, permittivity and Born charges with their ground state (10 atoms, 75 k-points, further k-points of its own for the field's response): 18 s on 16 vCPUs (AMD EPYC).", "pydefect, finite-size charge corrections, 21 runs: 2 to 3 s each on 4 vCPUs, summing to 57 s.", "Its runs, timed or not, include those on the perfect crystal, and the semilocal search for the defect's structures."]}}